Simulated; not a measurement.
{"formula": "Ca4Ni4Sn3", "space_group": "Cmcm", "property": "Mössbauer parameters", "of": {"nucleus": "119Sn"}, "method": {"name": "r²SCAN", "program": "dft", "known_error": "In our tests its isomer shifts missed 27 measured ones by 0.12 mm/s on average, and its splittings were typically a quarter off, and too large for tin(II)."}, "notes": ["The parameters are for atoms at rest. Velocities are for the γ ray of 23.87 keV. The splitting has the sign of eQVzz, for the excited level's tabulated quadrupole moment Q of −132 mb (Stone, IAEA, INDC(NDS)-0833, 2021). A site's number counts its element's sites in the structure's order.", "The isomer shift is against CaSnO₃ or SnO₂, from the density at the nucleus by a straight line that is fitted to the measured shifts of 27 sites. How well it ranks similar crystals hasn't been tested.", "Spin–orbit coupling is left out, which can move the gradients at and beside Sn. In our tests it moved some heavy elements' by next to nothing, and Bi's in Bi₂Se₃ by over half."], "values": {"sites": {"Sn1": {"isomer_shift_mm_per_s": 1.82, "quadrupole_splitting_mm_per_s": -0.3, "Vzz_1e21_V_per_m2": 3.55, "asymmetry": 0.42, "Vzz_axis": "along a"}, "Sn2": {"isomer_shift_mm_per_s": 1.61, "quadrupole_splitting_mm_per_s": -1.4, "Vzz_1e21_V_per_m2": 16.7, "asymmetry": 0.26, "Vzz_axis": "at 82° to its shortest bond (to Ni)"}}, "mean_isomer_shift_mm_per_s": 1.68}, "structure": {"cell": {"a": 4.421, "b": 10.69, "c": 20.478}, "sites": [["Ca", "4a", 0, 0, 0], ["Ca", "4c", 0, 0.2927, 0.25], ["Ca", "8f", 0, 0.4169, 0.648], ["Ni", "8f", 0, 0.1354, 0.641], ["Ni", "8f", 0, 0.2597, 0.534], ["Sn", "4c", 0, 0.9922, 0.25], ["Sn", "8f", 0, 0.3018, 0.0875]], "relaxed_in": "r²SCAN", "starting_structure": "a guess, made by putting other elements into another crystal's structure, and relaxing or resizing it with learned potentials"}, "ground_state": {"method": "r²SCAN", "program": "dft", "energy_above_hull_meV_per_atom": 22, "magnetic_order": "none"}, "notes_on_the_results": {"notes": ["At Sn1, a coarser mesh of k-points changes the quadrupole splitting by 0.03 mm/s.", "By Löwdin's projections, Sn1's valence shell holds 1.42 s and 3.53 p electrons, of which the p orbital along the axis of Vzz holds 1.15 electrons, and the two across it 1.19 each on average; Sn2's valence shell holds 1.43 s and 3.42 p electrons, of which the p orbital along the axis of Vzz holds 1.14 electrons, and the two across it 1.14 each on average. These counts move charge from anions to cations, so they compare only between sites with like neighbours, and to about 0.03 electron. In our tests an imbalance of under 0.2 electron followed the gradient poorly. In a few test crystals an s electron was worth about +3.6 mm/s of shift, and a p electron −0.4."]}, "run_times": {"this_property": ["r²SCAN single point with electric field gradients, 2 runs (22 atoms): 46 s (192 k-points) and 82 s (432 k-points) on 16 vCPUs (Intel Xeon).", "r²SCAN single point (22 atoms, 192 k-points): 49 s on 16 vCPUs (Intel Xeon).", "Together these used 47 vCPU-minutes."]}}